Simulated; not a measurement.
{"formula": "Y6P3TeSe2", "space_group": "C2/m", "property": "optical response and colour of a metal", "method": {"name": "r²SCAN", "program": "dft", "known_error": "In our tests on 21 metals, its reflectance near 633 nm missed the measured one by 4 percentage points in the median, but by 19 to 28 in copper, TiN and AuAl₂, and in an earlier test by 38 in VN."}, "notes": ["The spectrum is that of independent particles, without local fields or spin–orbit coupling. The free electrons' damping isn't calculated, but taken as 0.1 eV. The transitions between bands are smeared by 0.1 eV, and their lifetimes, which would smooth peaks and dips, are left out.", "A reflectance is a flat surface's at normal incidence, and the colour is that of its mirror reflection in daylight. They and ε are means over polarisations. The film is free-standing and has that mean ε, and the sunlight is AM1.5G. The sphere is far smaller than the wavelength, and a value for a range is a mean over photon energy. The dip is the lowest clear local minimum from 390 to 750 nm, and its place is only rough.", "The lowest plasmon is taken as the first energy at which ε₁ rises through zero with an ε₂ under 2, or under 5 if that zero is sharp. The strongest peak of energy loss can lie far higher."], "structure": {"cell": {"a": 17.971, "b": 4.06, "c": 8.278, "beta": 104.78}, "sites": [["Y", "4i", 0.1619, 0, 0.0953], ["Y", "4i", 0.1759, 0, 0.5723], ["Y", "4i", 0.4954, 0, 0.7743], ["P", "2a", 0, 0, 0], ["P", "4i", 0.3343, 0, 0.6684], ["Te", "2c", 0, 0, 0.5], ["Se", "4i", 0.3323, 0, 0.1659]], "relaxed_in": "r²SCAN", "starting_structure": "a calculated one from the Alexandria database"}, "values": {"unscreened_plasma_energy_of_free_electrons_eV": 3.94, "least_unscreened_plasma_energy_over_polarisations_eV": 3.05, "polarisation_of_plasmon_and_onset": "in the direction in which the crystal conducts best", "lowest_plasmon_eV": 1.72, "interband_onset_eV": null, "width_of_clear_window_above_plasmon_eV": 0.0, "reflectance_percent": {"450 nm": 26, "550 nm": 21, "633 nm": 14, "650 nm": 13}, "permittivity_at_633_nm": {"ε1": 3.0, "ε2": 2.6}, "dip_in_reflectance": {"wavelength_nm": 650, "reflectance_percent": 13}, "interband_ε2": {"0.5 eV": 11, "0.75 eV": 3.5, "1 eV": 1.7, "1.25 eV": 2.3, "1.5 eV": 6.8, "2 eV": 2.3, "3 eV": 6.1, "5 eV": 9.1}, "colour_CIELAB": {"L*": 52, "a*": -7, "b*": -11, "C*": 12}, "sunlight_absorbed_by_an_opaque_piece_percent": 59, "daylight_through_a_10_nm_film_percent": 70, "width_of_hyperbolic_range_eV": 0.41, "absorption_of_a_small_sphere_in_water_um2_per_um3": {"400 to 700 nm": 9.9, "700 to 1350 nm": 20}, "mean_interband_ε2_from_800_to_2500_nm": 4.0}, "ground_state": {"method": "r²SCAN", "program": "dft", "energy_above_hull_meV_per_atom": 18, "magnetic_order": "none"}, "notes_on_the_results": {"notes": ["The free electrons' plasma energy is 3.94 eV (4.4 at 44° from a, 4.3 along b and 3.0 at 29° from c). The plasmon is given for light polarised in the direction in which the crystal conducts best. With the transitions between bands, the lowest plasmon lies at 1.72 eV, where that polarisation's ε₁ rises through zero and ε₂, with the free electrons' part, is 1.8.", "Up to 8 eV, the mean ε₂ of the transitions between bands has local peaks of 7.1 at 1.5 eV and 9.3 at 5.2 eV. For light polarised in the direction in which the crystal conducts best, the ε₂ of the transitions between bands is already over 1 at 0.3 eV, the lowest energy that is looked at, so no onset is given. It is over 1 at the plasmon, so no clear window, in which it would stay under 1, opens there.", "At 633 nm, by axis, ε is 2.5 + 1.4i along b, 2.6 + 1.4i at 43° from a and 3.9 + 5.0i at 29° from c. Depending on the polarisation, the reflectance runs from 8 to 24%, a contrast of 16 points.", "Between 0.5 and 5 eV, a small sphere of it in water absorbs with its most prominent peak at 1.55 eV, where its cross-section for each volume is 37 μm² per μm³ and ε is −2.3 + 2.7i for the polarisation that absorbs most. The sphere's plasmon needs ε₁ near −3.5 and a small ε₂.", "From 0.97 eV to 1.38 eV the crystal is hyperbolic: ε₁ is negative for one polarisation and positive for another, and in both larger in size than ε₂. The loss matters least at 1.11 eV, where ε is −11 + 2.9i along b and 6.7 + 1.7i at 34° from c. Its lower end is set by the positive ε₁, and just beyond it ε is 1.7 + 1.7i at 34° from c. Its upper end is set by the positive ε₁, and just beyond it ε is 13 + 13i at 34° from c."]}, "run_times": {"this_property": ["r²SCAN single point with independent-particle optics (12 atoms, 240 k-points, 120-point k-mesh for the optics, 178 bands, k·p interpolation between the k-points): 55 s on 16 vCPUs (AMD EPYC)."]}}